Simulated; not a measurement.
{"formula": "K2WO4", "space_group": "C2/m", "property": "relaxed structure and ground state", "method": {"name": "r²SCAN+D4", "program": "dft", "in_general": "The crystal is relaxed with density functional theory in a plane-wave PAW code, using r²SCAN+D4, with spin. That is r²SCAN, a meta-GGA functional, with the D4 correction for dispersion forces. DFT starts from a learned potential's guess (PET-MAD or PET-OMat) where that lies near the starting structure, and from the starting structure too where the guess goes far. A few collinear magnetic orders are tried wherever a moment survives, and the relaxation keeps the starting symmetry unless such an order lowers it. All this is at 0 K, for perfectly ordered crystals, without zero-point energy, spin–orbit coupling or a Hubbard U. D4 adds an attraction between pairs of atoms, whose strength goes by their elements, their numbers of neighbours and their estimated charges, and a term for triples. For many elements the pairs' strength can change abruptly with the number of neighbours, which put steps of up to 40 meV per atom in the energies of their measured crystals as we scaled the cells. Such steps turned up with Be, Na, Mg, K, Ca, Cr, Mn, Fe, Co, Ni, Rb, Sr, Tc, Ru, Pd, In, Sn, Cs, Ba, Eu, Re, Os, Tl and Pb, though seldom with some of them. Smaller ones, of up to about 7 meV per atom, also turned up with some of the other elements, most often Mo and W."}, "notes": ["The dispersion term of r²SCAN+D4 can change abruptly with an atom's number of neighbours. As we scaled measured crystals' cells, this put steps of up to 12 meV per atom in the energies of some with K. We didn't check this crystal or its elements' references for such a step. One could make its cell and energy wrong."], "structure": {"cell": {"a": 12.334, "b": 6.055, "c": 7.494, "beta": 115.59}, "sites": [["K", "4i", 0.008, 0, 0.2341], ["K", "4i", 0.3445, 0, 0.253], ["W", "4i", 0.3249, 0, 0.7741], ["O", "4i", 0.1677, 0, 0.6147], ["O", "4i", 0.4141, 0, 0.6399], ["O", "8j", 0.1422, 0.2605, 0.0741]], "relaxed_in": "r²SCAN+D4", "starting_structure": "a measured one from the Crystallography Open Database", "before_relaxation": {"space_group": "C2/m", "cell": {"a": 12.39, "b": 6.105, "c": 7.56, "beta": 115.96}, "sites": [["K", "4i", 0.01, 0, 0.235], ["K", "4i", 0.346, 0, 0.259], ["W", "4i", 0.3245, 0, 0.7725], ["O", "4i", 0.164, 0, 0.623], ["O", "4i", 0.416, 0, 0.649], ["O", "8j", 0.141, 0.261, 0.074]]}}, "values": {"volume_Å3_per_atom": 18.03, "density_g_per_cm3": 4.29, "formation_energy_eV_per_atom": -2.383, "band_gap_eV": 5.27, "least_direct_gap_eV": 5.47, "magnetic_order": "none"}, "measured": ["Measured at an unlisted temperature: a = 12.390 Å, b = 6.105 Å, c = 7.560 Å and β = 115.96° (Koster et al., Acta Crystallographica B 25, 1704, 1969; COD 2107025). The relaxed volume is 1.8% smaller. In the measured cell, the relaxed fractional coordinates put every atom within 0.10 Å of its measured place."], "notes_on_the_results": {"notes": ["Relaxed K₂WO₄: space group C2/m, 14 atoms in the primitive cell, 18.03 Å³ per atom, 4.29 g/cm³", "Neighbours: K1 has 8 O at 2.68 to 3.19 Å. K2 has 8 O at 2.64 to 3.21 Å. W has 4 O at 1.78 Å [WO₄ tetrahedron]. O1 has 1 W at 1.78 Å and 4 K (1 at 2.68, 1 at 2.85 and 2 at 3.21 Å). O2 has 1 W at 1.78 Å and 4 K (1 at 2.64, 1 at 2.73 and 2 at 3.19 Å). O3 has 1 W at 1.78 Å and 4 K at 2.75 to 2.91 Å. The shortest K–K distance is 3.43 Å and K–W 3.49 Å.", "Formation energy: −2.383 eV per atom, from bcc K (space group Im-3m), bcc W (space group Im-3m) and O₂ molecules.", "Magnetism: no moments survive from a start with parallel spins.", "Band gap (r²SCAN+D4): 5.27 eV, indirect, from the zone-boundary point k = (1, 0, −0.5) to Γ. The least direct gap is 5.47 eV, at Γ. Here k is in the reciprocal axes of the conventional cell."]}, "run_times": {"this_calculation": ["r²SCAN+D4 single point (14 atoms, 36 k-points, spin-polarised): 9 s on 4 vCPUs (AMD EPYC).", "r²SCAN+D4 single point (14 atoms, 180 k-points): 7 s on 16 vCPUs (AMD EPYC).", "r²SCAN+D4 relaxation (14 atoms, 36 k-points, 5 steps): 13 s on 4 vCPUs (AMD EPYC).", "r²SCAN+D4 single point with band energies (14 atoms, 36 k-points, bands at 107 k-points): 10 s on 16 vCPUs (Intel Xeon).", "r²SCAN+D4 single point with band energies, 2 runs (14 atoms, 36 k-points): 6 s (bands at 21 k-points) and 6 s (bands at 11 k-points) on 4 vCPUs (AMD EPYC).", "Together these used 6.8 vCPU-minutes."]}}